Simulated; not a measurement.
{"formula": "SbOF3", "space_group": "P-1", "property": "point defect", "of": {"defect": "interstitial O"}, "method": {"name": "r²SCAN+rVV10 supercell at one k-point, searched from several starting structures in PBEsol, corrected for its size, and set against HSE06's band edges", "program": "VASP 6.6.1, with our DFT code for the band edges and the permittivity, and pydefect 0.10.1 for the correction"}, "notes": ["Charges from +4 to −2 were calculated, in a supercell of 60 atoms whose images lie 9.6 Å apart. There, at one mean-value k-point, away from Γ, VASP relaxed 35 defect structures with PBEsol, and then, with r²SCAN+rVV10, the best at each charge that the defect held. A relaxation stops, often at its first step in the second functional, once it is predicted to gain under 4 meV more in the first or 8 meV in the second, and that gain is counted. One that runs out of steps may have up to 50 meV left. The size correction (after Kumagai and Oba) uses a static permittivity of 2.9 to 7.2 by axis.", "Each charge's spin was chosen at a k-point that splits degenerate levels, and in PBEsol unless another came close there, so a higher one may be the true one. Only its likeliest places were calculated, so a lower one may have been missed. Only the nearest neighbours are listed, so longer bonds may be left out.", "The remaining notes are on the crystal's structure and ground state.", "The gap of a halide in r²SCAN+rVV10 is typically 25 to 35% too narrow, by our tests."], "caution": "Some of these results are doubtful; see the notes after them.", "values": {"stable_charges": null, "transition_levels": null, "formation_energy_with_fermi_level_at_valence_band_top_eV": null, "formation_energy_with_fermi_level_in_mid_gap_eV": null}, "structure": {"cell": {"a": 5.428, "b": 7.787, "c": 8.277, "alpha": 95.44, "beta": 115.02, "gamma": 100.42}, "sites": [["Sb", "2i", 0.0284, 0.0281, 0.2103], ["Sb", "2i", 0.0877, 0.3159, 0.5736], ["O", "2i", 0.0314, 0.7688, 0.6785], ["O", "2i", 0.1288, 0.8903, 0.3969], ["F", "2i", 0.0641, 0.8587, 0.0159], ["F", "2i", 0.184, 0.4475, 0.8003], ["F", "2i", 0.2336, 0.559, 0.5192], ["F", "2i", 0.3437, 0.1038, 0.9061], ["F", "2i", 0.4011, 0.1293, 0.2699], ["F", "2i", 0.4458, 0.2766, 0.6463]], "relaxed_in": "r²SCAN+rVV10", "starting_structure": "a calculated one from the Alexandria database"}, "ground_state": {"method": "r²SCAN+rVV10", "program": "our DFT code", "energy_above_hull_meV_per_atom": 33, "magnetic_order": "none"}, "notes_on_the_results": {"notes": ["The band edges are HSE06's, by our DFT code, 4.9 eV apart. Aligned by the mean electrostatic potential, HSE06's valence-band top lies 0.96 eV below r²SCAN+rVV10's, and its conduction-band bottom 0.39 eV above r²SCAN+rVV10's, whose gap is 3.55 eV with the supercell's settings. These values leave out spin–orbit coupling, which hardly changes the ground state's gap. Unless it is said below, a deep level stays put while those edges move, so its depth changes by that edge's shift.", "The defect's levels aren't settled, since at a charge of +4 and +3 the whole cell rearranged. Started from the same rearrangement, the perfect supercell gains nothing that matters in PBEsol, so the rearrangement is the defect's own, and reaches too far for this cell.", "The study goes on without counting those runs of the defect, so none of the numbers below is settled. That leaves no calculated state at a charge of +4 and +3, though one there may be stable. It may lie far lower, so any formation energy below may be far too high, and any charge beyond those that were calculated is a guess. As the Fermi level rises through the gap, the defect's charge goes from +2 to +1, then 0, then −1. (+2/+1) lies 1.12 eV above the valence-band top and 3.78 eV below the conduction-band bottom. (+1/0) lies 2.34 eV above the valence-band top and 2.56 eV below the conduction-band bottom. (0/−1) lies 4.01 eV above the valence-band top and 0.88 eV below the conduction-band bottom.", "At a charge of −1, with one unpaired electron and 87% of the atoms' spin on one O, it has 1 Sb at 1.95 Å and 1 F at 2.29 Å, and one F atom has moved 1.0 Å away from it. At a charge of 0, it has 1 O at 1.44 Å, and one F atom has moved 1.0 Å away from it. At a charge of +1, with one unpaired electron and 95% of the atoms' spin on two O, it has 1 O at 1.31 Å, and one F atom has moved 1.1 Å away from it. At a charge of +2, with two unpaired electrons and 97% of the atoms' spin on two O, it has 1 O at 1.24 Å, and 2 Sb atoms have moved 0.6 to 0.7 Å away from it.", "Formation energy, not settled: 2.16 eV with the Fermi level in mid-gap (−1.29 eV at the valence-band top and 1.28 eV at the conduction-band bottom), with a chemical potential, counted from the element at 0 K, of −0.47 eV for O, in equilibrium with solid SbF₅ (structure by analogy), solid SbO₂F from our own calculations and solid Sb₇F₂₉ from the Materials Project. By these energies the crystal can't form from F₂ and O₂ at 1000 K and 1 bar (−1.09 eV for F and −1.10 eV for O), so, of the growths that its competing phases allow, the one that needs the least of those gases is taken, whether or not it is the best. Where the energy is below zero, the defect would form until it had moved the Fermi level. These energies put the crystal 33 meV per atom above its competing phases of other formulas, so it is taken as level with them, which narrows the chemical potentials' range or fixes them.", "At a charge of +1 the defect can capture an electron from the conduction-band bottom, which frees 2.56 eV. Its luminescence isn't settled, since its levels aren't, so these numbers are only for information. The atoms then move, by 4.6 amu^½ Å in mass-weighted distance, and give 1.84 eV to phonons, so the emission peaks at 0.71 eV. Of that relaxation, 0.46 eV is the correction for the cell's size, mostly for the ions' polarisation beyond it. The motion and its forces are only those within the cell. By the forces that set off that motion, the phonons' mean energy is 83 meV, and so the Huang–Rhys factor is 22. That makes the band 0.92 eV wide at half its height in the cold, and 0.96 eV at 300 K. The two states' parabolas cross 0.07 eV up, which is the classical barrier to capture without light. Any error in HSE06's gap passes into these energies.", "At a charge of +4 and +3 at least one starting structure didn't settle, or rearranged the whole cell, and is left out.", "These further numbers aren't settled. A state at a charge of +3 isn't counted, since the whole cell rearranged. If it is counted, then by r²SCAN+rVV10's own states, at +3, +2, +1, 0, −1 and −2, (+3/+2) lies 0.82 eV above the valence-band top.", "The remaining notes are on the crystal's structure and ground state.", "The crystal's relaxation moved far from the starting structure.", "Another structure of this formula, one built by analogy with a form of IOF₃, in space group P2_12_12_1, whose strongest bonds, judged by their lengths, form a three-dimensional network, lies 27 meV per atom below the crystal."], "on_the_method": {"known_error": "This sort of defect wasn't checked systematically, but donors' levels deeper than 0.1 eV were 0.4 eV from measured ones on average, and anion vacancies' 0.6 eV; formation energies were 0.5 eV off for Schottky and Frenkel pairs, nearly all in halides, and a like calculation of neutral oxygen vacancies was 0.8 eV off."}}, "run_times": {"this_property": ["Our DFT code, r²SCAN single point (20 atoms, 40 k-points): 17 s on 4 vCPUs (AMD EPYC).", "Our DFT code, r²SCAN single point (20 atoms, 140 k-points): 16 s on 16 vCPUs (AMD EPYC).", "Our DFT code, r²SCAN single point with band energies, 2 runs (20 atoms, 40 k-points): 8 s (bands at 14 k-points) and 24 s (bands at 128 k-points) on 16 vCPUs (AMD EPYC).", "Our DFT code, HSE06 single point with band energies (20 atoms, 18 k-points, bands at 1 k-point): 51 s on 16 vCPUs (AMD EPYC).", "Our DFT code, r²SCAN single point with band energies (20 atoms, 72 k-points, bands at 4 k-points): 8 s on 16 vCPUs (AMD EPYC).", "Our DFT code, r²SCAN DFPT Γ-point phonons, permittivity and Born charges with their ground state (20 atoms, 40 k-points, further k-points of its own for the field's response): 82 s on 16 vCPUs (Intel Xeon).", "pydefect, finite-size charge corrections, 31 runs: 1 to 4 s each on 4 vCPUs, summing to 65 s.", "Its runs, timed or not, include those on the perfect crystal, and any on an element, but not those behind its hull of competing phases."]}}